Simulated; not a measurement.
{"formula": "Rb2MnFeBr6", "space_group": "C2/m", "property": "band gap", "method": {"name": "HSE06, without phonons or spin–orbit coupling", "program": "dft", "known_error": "In our tests on 44 magnetic insulators of 3d metals, HSE06 missed the measured gap, mostly an edge of absorption, by 0.7 eV on average, and was usually too wide."}, "notes": ["The least direct gap is taken within one spin.", "Excitations within a partly filled d shell can absorb light far below this gap.", "Coordinates of k are in the reciprocal axes of the conventional cell.", "The remaining notes are on the crystal's structure and ground state.", "r²SCAN+U+rVV10 can choose the wrong magnetic order, or give one to a crystal that really has none."], "values": {"band_gap_eV": 3.16, "gap_type": "indirect", "valence_top_at": "zone-boundary point k = (0, 1, 0)", "conduction_bottom_at": "zone-boundary point k = (1, 0, −0.5)", "least_direct_gap_eV": 3.42, "least_direct_gap_at": "zone-boundary point k = (1, 0, −0.5)", "sizes_of_the_largest_moments_within_atomic_spheres_μB": {"Mn": 4.51, "Fe": 3.6}}, "structure": {"cell": {"a": 10.358, "b": 10.807, "c": 7.334, "beta": 134.62}, "sites": [["Rb", "4g", 0, 0.2497, 0], ["Mn", "2c", 0, 0, 0.5], ["Fe", "2d", 0, 0.5, 0.5], ["Br", "4h", 0, 0.2496, 0.5], ["Br", "4i", 0.2087, 0, 0.0002], ["Br", "4i", 0.2976, 0, 0.5844]], "relaxed_in": "r²SCAN+U+rVV10 (U = 1.7 eV on Mn and 2.5 eV on Fe)", "starting_structure": "a calculated one from the Alexandria database"}, "ground_state": {"method": "r²SCAN+U+rVV10", "program": "dft", "energy_above_hull_meV_per_atom": 24, "band_gap_eV": 2.42, "magnetic_order": "ferrimagnetic"}, "notes_on_the_results": {"notes": ["Both edges belong to the majority spin.", "The remaining notes are on the crystal's structure and ground state.", "The crystal's relaxation began in space group P1 with 10 atoms in the primitive cell, and ended within 0.03 Å of the higher symmetry of space group C2/m."]}, "run_times": {"this_property": ["HSE06 single point with band energies (10 atoms, 3×3×3 k-mesh, bands at 7 k-points, spin-polarised): 35 s on 16 vCPUs (AMD EPYC)."]}}